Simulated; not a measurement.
{"formula": "Pb3Mn3(TeO6)(PO4)2", "space_group": "P321", "property": "piezoelectric response", "method": {"name": "r²SCAN+U (U = 1.7 eV on Mn), from the Berry phases and stresses of strained cells, the Born charges and the vibrations at Γ, at 0 K", "program": "dft", "known_error": "In our tests of r²SCAN on three crystals like wurtzite, d₃₃ was 2 to 20% from the measured one, and a soft crystal's coefficients, or those whose electrons' and atoms' parts largely cancel, can be much further off; none of those tests was on a magnet."}, "notes": ["The coefficients are the independent ones of one domain, in Voigt's notation, with x along a and y in the plane of a and b. e is for a held strain, and d for a free crystal. Both change sign in the inverted crystal.", "The values leave out spin–orbit coupling.", "The remaining notes are on the crystal's structure and ground state.", "In our tests on oxides, the gap in r²SCAN with a U missed measured ones by 0.5 eV on average, and was about as often too wide as too narrow.", "With spin–orbit coupling a gap in r²SCAN+U is usually too narrow, so it needn't be nearer the real one than the gap without.", "r²SCAN+U can choose the wrong magnetic order, or give one to a crystal that really has none."], "caution": "The crystal's structure or ground state is in some doubt; see the notes after the results.", "structure": {"cell": {"a": 8.538, "c": 5.342}, "sites": [["Pb", "3e", 0.3981, 0, 0], ["Mn", "3f", 0.7471, 0, 0.5], ["P", "2d", "1/3", "2/3", 0.439], ["Te", "1a", 0, 0, 0], ["O", "2d", "1/3", "2/3", 0.7243], ["O", "6g", 0.0874, 0.2125, 0.7933], ["O", "6g", 0.2121, 0.7379, 0.329]], "relaxed_in": "r²SCAN+U (U = 1.7 eV on Mn)", "starting_structure": "a calculated one from the Materials Project"}, "values": {"largest_longitudinal_e_C_per_m2": null, "largest_longitudinal_d_pC_per_N": null, "largest_shear_d_pC_per_N": null, "size_of_hydrostatic_d_pC_per_N": null, "largest_longitudinal_g_mV_m_per_N": null, "largest_thickness_coupling_k2_percent": null, "largest_shear_thickness_coupling_k2_percent": null, "largest_clamped_film_e31f_C_per_m2": null, "largest_harvesting_figure_GPa": null, "e_C_per_m2": null, "d_pC_per_N": null}, "ground_state": {"method": "r²SCAN+U", "program": "dft", "energy_above_hull_meV_per_atom": 5, "magnetic_order": "ferrimagnetic", "kind_of_order_is_decided_in_this_method": false}, "notes_on_the_results": {"notes": ["No reliable coefficients were found. With the atoms free, the lowest eigenvalue of the elastic constants, which counts a shear's constant twice, is −9.3 GPa. That rests on the vibration at 21 cm⁻¹, a small error in which would change it greatly, so the calculation can't tell whether the crystal is mechanically stable. The lowest eigenvalue belongs to a strain in the proportions ε₁ = 0.1, ε₂ = −0.1, ε₄ = 1, with x along a and y in the plane of a and b. What the strained cells gave in r²SCAN+U follows. Those numbers are for a cell that is held in this shape, and don't count as results. Elastic constants, with the atoms free and no field: C₁₁ = 100, C₁₂ = 52.1, C₁₃ = 59.5, C₃₃ = 121, C₄₄ = −3.3 and C₁₄ = −5.9 GPa. Piezoelectric stress coefficients, with x along a and y in the plane of a and b: e₁₁ = 1.06 and e₁₄ = 2.52 C/m².", "The remaining notes are on the crystal's structure and ground state.", "The magnetic order is undecided, since the lowest states are too close to rank with confidence.", "The gap depends on the order: in r²SCAN+U and on the same k-points, another state, with opposed spins and no net moment, has a gap that is 0.08 eV wider."]}, "run_times": {"this_property": ["r²SCAN+U finite-difference Γ-point phonons with their ground state (23 atoms, 60 k-points, spin-polarised): 55 min on 16 vCPUs (Intel Xeon).", "r²SCAN+U single point with Berry-phase polarisation, 79 runs (23 atoms, spin-polarised): from 24 s to 1.9 min (both of those: 96 k-points) on 16 vCPUs, summing to 77 min.", "HSE06 single point (23 atoms, 16 k-points, spin-polarised): 95 s on 16 vCPUs (Intel Xeon).", "HSE06 DFPT permittivity and Born charges with their ground state (23 atoms, 16 k-points, further k-points of its own for the field's response, spin-polarised): 13 min on 32 vCPUs (Intel Xeon).", "Together these used 42 vCPU-hours."]}}